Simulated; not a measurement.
{"formula": "La2ZnTiO6", "space_group": "P2_1/c", "property": "Seebeck coefficient against doping and temperature", "of": {"carriers": "holes"}, "method": {"name": "Boltzmann equation at a constant relaxation time, on HSE06's bands with spin–orbit coupling, as our own script fitted them to its levels and r²SCAN's", "program": "The DFT code and BoltzTraP2 26.3.1"}, "notes": ["BoltzTraP2 interpolated the bands from 211 k-points that symmetry leaves distinct, and misses further points near the edges by about 4 meV.", "Each mass is that of one parabolic band with as many holes and the same conductivity or Seebeck coefficient.", "The values without an axis are for grains of all orientations side by side. In so low a symmetry the axes are the conductivity's principal ones, which are found anew at each doping and temperature.", "While one sign of carrier conducts, the coefficient depends on how the relaxation time changes with energy, and not on its length. The second set of values has scattering in proportion to the density of states, which in doped crystals missed measurements by more, nearly always falling short, and sometimes had the wrong sign.", "Doping only moves the Fermi level in the static crystal's bands, which is crude at 10²¹ per cm³. Phonon drag and polarons are left out, and whether the crystal can be so doped or so heated isn't calculated.", "The remaining notes are on the crystal's structure and ground state.", "In a wide-gap oxide of Ti, V, Nb, Ta, Mo or W, the gap in r²SCAN is typically 0 to 15% below the measured edge of absorption, by our tests."], "caution": "Some of these results are doubtful; see the notes after them.", "values": {"net_doping_per_cm3": [1e+18, 1e+19, 1e+20, 1e+21], "seebeck_coefficient_microvolt_per_K": {"300 K": [562, 369, 210, 101], "600 K": [731, 533, 342, 177], "900 K": [804, 605, 409, 222]}, "seebeck_coefficient_with_scattering_by_density_of_states_microvolt_per_K": {"300 K": [441, 246, 79, 21], "600 K": [585, 388, 199, 60], "900 K": [676, 478, 283, 112]}, "seebeck_coefficient_by_axis_microvolt_per_K": {"best conducting": {"300 K": [573, 380, 217, 89], "600 K": [723, 526, 333, 162], "900 K": [792, 594, 397, 210]}, "second": {"300 K": [574, 381, 222, 104], "600 K": [737, 539, 346, 174], "900 K": [801, 603, 406, 217]}, "third": {"300 K": [530, 337, 176, 128], "600 K": [738, 541, 353, 208], "900 K": [827, 629, 433, 250]}}, "conductivity_over_relaxation_time_1e18_per_ohm_m_s": {"300 K": [0.022, 0.21, 1.9, 15], "600 K": [0.014, 0.14, 1.4, 12], "900 K": [0.011, 0.11, 1.0, 9.4]}, "conductivity_over_relaxation_time_by_axis_1e18_per_ohm_m_s": {"best conducting": {"300 K": [0.029, 0.28, 2.7, 21], "600 K": [0.02, 0.19, 1.9, 16], "900 K": [0.014, 0.14, 1.3, 12]}, "second": {"300 K": [0.019, 0.19, 1.8, 15], "600 K": [0.014, 0.14, 1.4, 12], "900 K": [0.01, 0.1, 1.0, 9.3]}, "third": {"300 K": [0.017, 0.16, 1.3, 8.0], "600 K": [0.0097, 0.097, 0.93, 8.0], "900 K": [0.0077, 0.077, 0.77, 7.2]}}, "fermi_level_below_the_valence_band_top_eV": {"300 K": [-0.09, -0.03, 0.04, 0.14], "600 K": [-0.28, -0.16, -0.04, 0.1], "900 K": [-0.51, -0.33, -0.15, 0.04]}, "conductivity_mass_in_electron_masses": {"300 K": [1.3, 1.3, 1.5, 1.9], "600 K": [1.9, 2.0, 2.0, 2.4], "900 K": [2.7, 2.7, 2.7, 3.0]}, "seebeck_mass_in_electron_masses": {"300 K": [1.7, 1.8, 2.2, 3.7], "600 K": [3.1, 3.2, 3.3, 3.9], "900 K": [3.7, 3.7, 3.7, 3.9]}, "highest_power_factor_over_relaxation_time_1e10_W_per_m_K2_s": {"300 K": 15, "600 K": 37, "900 K": 47}, "doping_at_that_power_factor_per_cm3": {"300 K": 1e+21, "600 K": 1e+21, "900 K": 1e+21}, "seebeck_coefficient_at_that_power_factor_microvolt_per_K": {"300 K": 101, "600 K": 177, "900 K": 222}, "gap_of_these_bands_eV": 4.68}, "structure": {"cell": {"a": 5.568, "b": 5.629, "c": 9.651, "beta": 125.17}, "sites": [["La", "4e", 0.2572, 0.0387, 0.7492], ["Zn", "2a", 0, 0, 0], ["Ti", "2d", 0.5, 0, 0.5], ["O", "4e", 0.1773, 0.0205, 0.2588], ["O", "4e", 0.2628, 0.7023, 0.0421], ["O", "4e", 0.3433, 0.2192, 0.0446]], "relaxed_in": "r²SCAN", "starting_structure": "a measured one from the Crystallography Open Database"}, "ground_state": {"method": "r²SCAN", "program": "dft", "energy_above_hull_meV_per_atom": 0, "magnetic_order": "none"}, "notes_on_the_results": {"notes": ["The bands are r²SCAN's, corrected by a fit to HSE06's own levels at 38 k-points. Near the edges the fit misses a point that is left out of it by about 5 meV, on average.", "The bands have a gap of 4.68 eV, against a gap of 3.35 eV in r²SCAN with spin–orbit coupling. HSE06 places f bands only roughly, so these results would be unreliable if the narrow f bands of La lay near a band edge, which this calculation doesn't tell.", "Within 0.3 eV of their top, the valence bands have maxima at the zone-boundary point k = (0.5, 0, 0) (one valley), at a point near k = (0.43, 0, −0.49) (2 valleys, 0.07 eV lower), at the zone-boundary point k = (0.5, 0, 0) (one valley, 0.14 eV lower), at the zone-boundary point k = (0, 0.5, 0.5) (one valley, 0.19 eV lower) and further off at other points. Here k is in the reciprocal axes of the conventional cell. Valleys with a barrier of under 15 meV between them count as one.", "The highest power factor is sought among the dopings of 10¹⁷ to 10²¹ per cm³ that give the coefficient the carriers' own sign, and leave the Fermi level within 0.5 eV of the gap. At 300, 600 and 900 K it is still rising at one of those limits."], "on_the_method": {"known_error": "In our only tests with gaps over 1 eV in r²SCAN, on three oxides and TiCoSb, whose gaps reach 2.2 eV, it fell short of all 14 measured coefficients, typically by a third."}}, "run_times": {"this_property": ["r²SCAN+SOC single point with band energies, 7 runs (20 atoms, 36 k-points): from 22 s (bands at 8 k-points) to 55 s (bands at 72 k-points) on 16 vCPUs (AMD EPYC), summing to 4.1 min.", "Gaussian-process model of a hybrid's correction to the bands, 3 runs: 2 to 3 s each on 4 vCPUs (AMD EPYC), summing to 7 s.", "HSE06+SOC single point with band energies, 3 runs (20 atoms, 18 k-points, light settings): from 2.4 min (bands at 9 k-points) to 3.9 min (bands at 12 k-points) on 16 vCPUs (AMD EPYC), summing to 9.0 min.", "BoltzTraP2, band interpolation and Boltzmann transport (20 atoms, 17 bands, 211 irreducible k-points): 5 s on 4 vCPUs (AMD EPYC).", "BoltzTraP2, band interpolation and search for valleys (20 atoms, 17 bands, 211 irreducible k-points): 4 s on 4 vCPUs (AMD EPYC).", "Together these used 3.5 vCPU-hours."]}}